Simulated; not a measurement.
{"series": "Knocking Hf, kicked with any ligands of its own, off hydroxylated monoclinic HfO₂(-111), with 2.3 terminal OH and 2.3 bridging OH per nm², along the normal, after a modification (1 in the cell, or 0.8 per nm²)", "what_changes": "the modifier, and with it the site", "about": "These values are gathered from the members' own records, and the series may have further members that aren't given here. A pair of members is compared in the methods that have both. The methods disagree on it if two put it in opposite orders, each by more than any stated margin, and it's otherwise too close to tell if one is within that margin. Signs are counted likewise. A percentage is null where the mean size is within the margin. Agreement between methods doesn't show that they're right.", "quantities": [{"quantity": "the least kick that takes it off, in eV", "methods_and_checks": ["Molecular dynamics in r²SCAN in VASP, on few k-points, with each threshold found to within 3%. Where surfaces are compared, each has one site, chosen for its few bonds to the host, and beside a foreign atom if any is. It needn't be the easiest site. A group's atoms all get the same velocity, and the threshold for a recoil of just one of them could be quite different. A sample was searched again in other functionals. Three thresholds in r²SCAN were checked against electron-beam damage. A threshold's largest part is the energy to free an atom, which was checked by 24 elements' cohesive energies, without zero-point or spin–orbit terms. In r²SCAN those are a mean of 0.36 eV (6%) off, and the differences between elements 0.51 eV (25%), of which 94% have the right sign. The three thresholds meet the marks that were set beforehand, and those differences miss theirs, of 20%. Neither check has a surface of this sort, so it's unchecked."], "members": [{"member": "OH replaced by Br: Hf from atom 106, with 7 bonds to Br and O", "note": "HfBrO(OH) leaves.", "r²SCAN": 21.6}, {"member": "OH replaced by Cl: Hf from atom 105, with 7 bonds to Cl and O", "note": "HfClO(OH) leaves. Its own record lists doubts.", "r²SCAN": 23.1}, {"member": "added HCl: HfCl from atom 105, with 6 bonds to O", "note": "HfClO(OH) leaves. Its own record lists doubts.", "r²SCAN": 14.5}, {"member": "added HF: HfF from atom 105, with 6 bonds to O", "note": "HfFO(OH) leaves. Its own record lists doubts.", "r²SCAN": 15.3}]}, {"quantity": "the frozen removal energy, in eV", "methods_and_checks": ["In VASP, on few k-points. The energy to take the kicked atoms far away with every atom frozen, theirs and the slab's, as single points on the r²SCAN structure. The slab and the free atoms are each neutral, and each the lowest that a few starting spins led to. The other methods start from r²SCAN's electronic states, and only rVV10 has long-range dispersion. Nothing relaxes, so it's more than a desorption energy. It can't be measured."], "members": [{"member": "OH replaced by Br: Hf from atom 106, with 7 bonds to Br and O", "r²SCAN": 24.8, "r²SCAN+rVV10": 25.14, "PBEsol": 24.79, "RPBE": 22.32, "HSE06": 24.96}, {"member": "OH replaced by Cl: Hf from atom 105, with 7 bonds to Cl and O", "note": "Its own record lists doubts.", "r²SCAN": 24.94, "r²SCAN+rVV10": 25.27, "PBEsol": 24.84, "RPBE": 22.47, "HSE06": 25.07}, {"member": "added HCl: HfCl from atom 105, with 6 bonds to O", "note": "Its own record lists doubts.", "r²SCAN": 21.45, "r²SCAN+rVV10": 21.89, "PBEsol": 21.14, "RPBE": 18.76, "HSE06": 21.63}, {"member": "added HF: HfF from atom 105, with 6 bonds to O", "note": "Its own record lists doubts.", "r²SCAN": 20.99, "r²SCAN+rVV10": 21.37, "PBEsol": 20.5, "RPBE": 18.33, "HSE06": 21.2}], "agreement": {"margin": 0.1, "all methods": {"on_each_member's_sign": {"agree": 4, "disagree": 0}, "on_each_pair's_order": {"agree": 5, "disagree": 0, "too_close_to_tell": 1}}, "r²SCAN+rVV10 against r²SCAN": {"on_each_member's_sign": {"agree": 4, "disagree": 0}, "on_each_pair's_order": {"agree": 6, "disagree": 0}, "mean_difference": 0.373, "mean_absolute_difference_as_percent_of_the_mean_size": 1.6, "mean_absolute_difference_in_changes_between_members_as_percent_of_their_mean_size": 2.4}, "PBEsol against r²SCAN": {"on_each_member's_sign": {"agree": 4, "disagree": 0}, "on_each_pair's_order": {"agree": 5, "disagree": 0, "too_close_to_tell": 1}, "mean_difference": -0.228, "mean_absolute_difference_as_percent_of_the_mean_size": 1.0, "mean_absolute_difference_in_changes_between_members_as_percent_of_their_mean_size": 10.9}, "RPBE against r²SCAN": {"on_each_member's_sign": {"agree": 4, "disagree": 0}, "on_each_pair's_order": {"agree": 6, "disagree": 0}, "mean_difference": -2.58, "mean_absolute_difference_as_percent_of_the_mean_size": 11.2, "mean_absolute_difference_in_changes_between_members_as_percent_of_their_mean_size": 5.5}, "HSE06 against r²SCAN": {"on_each_member's_sign": {"agree": 4, "disagree": 0}, "on_each_pair's_order": {"agree": 6, "disagree": 0}, "mean_difference": 0.17, "mean_absolute_difference_as_percent_of_the_mean_size": 0.7, "mean_absolute_difference_in_changes_between_members_as_percent_of_their_mean_size": 1.7}}}]}